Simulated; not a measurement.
{"formula": "MnZrTe3", "space_group": "P2_1/m", "property": "lattice thermal conductivity", "of": {"temperature_K": 600}, "method": {"name": "the phonons' Boltzmann equation with three-phonon, four-phonon and isotope scattering but none by spins, and wave-like tunnelling between branches, on forces from r²SCAN+rVV10", "program": "The DFT code, phono3py 4.13 and FourPhonon 1.3, with our own scripts for the force constants", "known_error": "In our test of r²SCAN near 300 K on 7 crystals with such strongly damped phonons, it was typically a factor of 1.4 from the measured value, and mostly too low. None of those was a metal or a magnet, or held hydrogen."}, "notes": ["The crystal is taken as perfectly ordered, and any mixing of its elements on one kind of site, as in a solid solution, would usually lower the conductivity, and greatly if their masses differ widely.", "The conductivity is a mean over directions, for the perfect lattice as it is at 0 K, whether or not that survives to this temperature.", "The force constants were fitted to the forces in 70 randomly displaced supercells, without the long-range forces of Born charges, for which the crystal's gap in r²SCAN+rVV10 is too narrow.", "The forces are those of the antiferromagnetic state that was calculated, at 0 K. Heat that the spins carry is left out, and so is their scattering of phonons. That scattering would lower the lattice's part, above all where the spins are disordered. In our test at 300 K, MnF₂, MnO and MnTe, and NiO and Fe₂O₃ with a U, came out at 0.7 to 1.4 times their measured conductivities, but Cr₂O₃ at 3.4 times.", "The strongest bonds set the cubic forces' share, which says little of a loosely held atom.", "The carriers' medians are weighted by the heat that each mode carries, and that of the free path needn't be the product of the other two. These medians follow whichever modes still carry the heat, so more scattering can raise them.", "Branches are counted from the lowest at each wavevector.", "The phonons' mesh has 833 wavevectors, and a listed mode's share of the heat is that of all its equivalent wavevectors together. The modes nearest Γ also stand for the longer waves that the mesh misses, so their shares, and those of the lowest frequencies, depend on the mesh.", "Tunnelling between branches is in the conductivity, and is left out of the shares of the heat and of the medians.", "An element's sites are numbered in the order in which the structure lists them.", "The heat capacity and the diffusivity too are the vibrations' alone.", "Wavevectors q are in the reciprocal axes of the conventional cell.", "The values leave out spin–orbit coupling.", "The remaining notes are on the crystal's structure and ground state.", "The ground state's band edges weren't searched for again with spin–orbit coupling, so its gap with that may be too wide. The ground state's two gaps alone don't show whether spin–orbit coupling has inverted the bands.", "r²SCAN+rVV10 can choose the wrong magnetic order, or give one to a crystal that really has none."], "caution": "Some of these results are doubtful; see the notes after them.", "values": {"conductivity_W_per_m_K": 0.96, "conductivity_by_axis_W_per_m_K": {"a": 0.66, "b": 1.1, "c": 1.1}, "principal_conductivities_W_per_m_K": [0.6, 1.1, 1.1], "isotopically_pure_conductivity_W_per_m_K": 0.96, "conductivity_in_100_nm_grains_W_per_m_K": 0.81, "conductivity_by_axis_within_one_100_nm_grain_W_per_m_K": {"a": 0.56, "b": 0.98, "c": 0.92}, "frequency_below_which_heat_is_carried_in_100_nm_grains_cm-1": {"50%": 43, "90%": 114}, "percent_of_heat_by_the_lowest_three_branches_in_100_nm_grains": 65, "lattice_thermal_diffusivity_mm2_per_s": 0.62, "isochoric_heat_capacity_MJ_per_m3_K": 1.54, "heat_carriers": {"median_free_path_nm": 11, "median_speed_km_per_s": 1.9, "median_lifetime_ps": 5.0, "percent_of_heat_capacity_that_carries_half_the_heat": 0.9}, "frequency_below_which_heat_is_carried_cm-1": {"50%": 34, "90%": 107}, "percent_of_heat_by_frequency_cm-1": {"0 to 20": 22, "20 to 40": 34, "40 to 60": 15, "60 to 80": 9, "80 to 100": 8, "100 to 120": 6, "120 to 140": 3, "over 140": 3}, "percent_of_heat_by_branch": {"1": 22, "2": 24, "3": 25, "4": 4, "5": 3, "6": 2, "7 to 30": 20}, "modes_that_carry_the_most_heat": [{"branch": 3, "at": "q = (0, 0, 1/7)", "equivalent_wavevectors": 2, "frequency_cm-1": 25, "speed_km_per_s": 4.4, "lifetime_ps": 18, "percent_of_heat": 3.5}, {"branch": 3, "at": "q = (0, 1/17, 1/7)", "equivalent_wavevectors": 4, "frequency_cm-1": 31, "speed_km_per_s": 4.0, "lifetime_ps": 13, "percent_of_heat": 3.2}, {"branch": 1, "at": "q = (1/7, 1/17, 0)", "equivalent_wavevectors": 4, "frequency_cm-1": 14, "speed_km_per_s": 2.1, "lifetime_ps": 40, "percent_of_heat": 2.7}, {"branch": 2, "at": "q = (1/7, 1/17, 0)", "equivalent_wavevectors": 4, "frequency_cm-1": 16, "speed_km_per_s": 2.0, "lifetime_ps": 44, "percent_of_heat": 2.7}, {"branch": 3, "at": "q = (0, 1/17, 0)", "equivalent_wavevectors": 2, "frequency_cm-1": 19, "speed_km_per_s": 3.9, "lifetime_ps": 22, "percent_of_heat": 2.6}, {"branch": 2, "at": "q = (0, 0, 1/7)", "equivalent_wavevectors": 2, "frequency_cm-1": 14, "speed_km_per_s": 2.3, "lifetime_ps": 48, "percent_of_heat": 2.5}, {"branch": 3, "at": "q = (1/7, 0, 0)", "equivalent_wavevectors": 2, "frequency_cm-1": 21, "speed_km_per_s": 3.6, "lifetime_ps": 15, "percent_of_heat": 1.9}, {"branch": 2, "at": "q = (0, 1/17, 0)", "equivalent_wavevectors": 2, "frequency_cm-1": 12, "speed_km_per_s": 2.4, "lifetime_ps": 41, "percent_of_heat": 1.8}], "heat_capacity_weighted_anharmonic_linewidth_percent_of_frequency": 5.4, "cubic_forces_at_classical_thermal_displacements_percent_of_harmonic": 25, "four_phonon_percent_of_heat_carrying_phonons_scattering": 12, "tunnelling_percent_of_conductivity": 21}, "structure": {"cell": {"a": 8.147, "b": 4.012, "c": 8.221, "beta": 96.16}, "sites": [["Mn", "2e", 0.1325, 0.25, 0.1629], ["Zr", "2e", 0.6196, 0.25, 0.2661], ["Te", "2e", 0.1133, 0.25, 0.8137], ["Te", "2e", 0.3201, 0.25, 0.4683], ["Te", "2e", 0.6234, 0.25, 0.8926]], "relaxed_in": "r²SCAN+rVV10", "starting_structure": "a calculated one from the Alexandria database"}, "ground_state": {"method": "r²SCAN+rVV10", "program": "dft", "energy_above_hull_meV_per_atom": 86, "magnetic_order": "antiferromagnetic"}, "notes_on_the_results": {"notes": ["The direction of the lowest principal value lies 14° from the normal to b and c.", "The conductivity would be 12% higher without four-phonon scattering, and unchanged in the relaxation-time approximation.", "Our own correction for the longest sound waves, which phono3py's mesh samples poorly, gives 10% of the conductivity.", "The grains' walls are taken to scatter every phonon. The conductivity in grains includes 0.21 W/(m K) of tunnelling, which was calculated again with the walls' scattering added to the modes' widths. The values by axis within one grain include tunnelling.", "Tunnelling isn't calculated again for the mean values without four-phonon scattering and with one isotope of each element, but is held at 0.21 W/(m K).", "By the fitted force constants, the lowest optical mode at Γ is 56 cm⁻¹, moving the atoms mostly along c, with 75% of its kinetic energy on Te (62% on Te1) and 22% on Mn; and the lowest mode of the waves that double the cell, at q = (1/2, 0, 0), is 18 cm⁻¹, moving the atoms mostly along c, with 73% of its kinetic energy on Te (27% on Te1 and 24% on Te3), 15% on Zr and 12% on Mn. Under 40 cm⁻¹ the fit can be off by tens of cm⁻¹, and can hide a weak instability. A mode can be low because its atoms are heavy, so these shares needn't show which atom is held most loosely.", "At 600 K its phonons are strongly damped. Heat then also shifts their frequencies, which is left out, and can change the value by a third or more.", "A separate calculation of its harmonic spectrum, by frozen waves, found no imaginary mode at its own wavevectors.", "The remaining notes are on the crystal's structure and ground state.", "Calculated moments can open a gap as narrow as this crystal's in one that is really a metal, as r²SCAN's do in TaSe₂, though a real gap may also be wider."]}, "run_times": {"this_property": ["Drawing of randomly displaced supercells: 1 s on 4 vCPUs (AMD EPYC).", "r²SCAN+rVV10 single point, 74 runs (spin-polarised): from 72 s (60 atoms, 12 k-points) to 7.3 min (100 atoms, 24 k-points) on 16 vCPUs, summing to 3.7 h.", "phono3py and FourPhonon, phonon Boltzmann transport with three-phonon scattering and randomly sampled four-phonon processes, after a fit of force constants to given forces (10 atoms, 833 three-phonon q-points): 5.0 min on 16 vCPUs (Intel Xeon).", "Together these used 60 vCPU-hours."]}}